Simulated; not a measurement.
{"material": "amorphous Ti₀.₆Si₀.₄O₂ on Si", "family": "amorphous insulators on silicon, germanium and other cubic channels", "design": {"channel": "Si", "host": "Ti", "guest": "Si", "share": 0.4, "nitrogen": 0}, "what": "one periodic stack of amorphous Ti₀.₆Si₀.₄O₂ and Si(001), with two interfaces", "formula": "Ti24O96Si104", "method": "A stack is periodic, with two abrupt interfaces on Si(001), and has no native oxide, interlayer, hydrogen or fixed charge. The insulator has just enough extra anions to take the electrons of the faces' cut bonds. The insulator was melted and quenched between the faces by the learned potential PET-MAD, with every mass set to 25 u, under restraints that keep the channel whole, its back bonds free of anions, the anions apart and the film unpolarised. Then r²SCAN relaxed it for up to about eight steps at one k-point, with the channel's inner planes held, and lined up the two sides by the potentials at their atoms. The insulator's edges are medians over 6 cells of the glass alone, which PET-MAD quenched and r²SCAN relaxed. They are from PBE0 with 1/ε∞ of exact exchange, in one snapshot of PET-MAD's zero-point and 300 K vibrations. The channel's edges are HSE06's at r²SCAN's lattice, with the valence edge raised as spin–orbit coupling raises r²SCAN's. The code is our DFT code, but for the channel's lattice and spin–orbit shift and the glass's ε∞, which are VASP's.", "check_against_measurements": {"summary": "This method failed its check, against internal photoemission from one group on 12 channels and photoemission from seven groups on silicon. Between channels, a change in the insulator's conduction edge over the channel's valence edge was 0.68 eV off (root mean square), where 0.5 was allowed and predicting no change gives 0.70. A change of insulator was 0.69 eV off for electrons, against 0.64, and 0.87 for holes, against 0.92. Without silica, both were about twice as far off as predicting no change. Against internal photoemission, the conduction edges of insulators other than silica lay 0.5 eV too low on silicon, on average, and 0.5 eV too high on germanium. Barriers for holes were 0.7 eV too high on average, and Al₂O₃'s and HfO₂'s on silicon 0.9 to 2.3 eV too high. Nine of the alloy channels weren't compared, SiGe among them. The channel's gap, which the barrier for electrons subtracts, is unchecked, as are the density, the permittivity and the bonds.", "properties": {}}, "caveats": ["The potential feels no long-range field, and it sets where the ions near the interface end up, and so the interface's dipole. Melting eight pairs again in r²SCAN moved their mean barriers by up to 0.7 eV, and the standard errors leave that out.", "A stack has a gap if r²SCAN gives it over 0.3 eV at its one k-point. The others are averaged in, and the mean is unsound if they are the majority.", "By our own rule, a cell is partly crystallised if its cations' strongest Bragg peak is over half a perfect crystal's. Glassy ones have 0.15 to 0.4 of it, and some lie between.", "The hybrid's gaps of these glasses can miss those of real films by about 2 eV either way. Silica's is 9.9 eV against a measured 8.9 (Afanas'ev and Stesmans, 2000)."], "against_photoemission": "This very pair wasn't compared. In the check's TiO₂ on Si, the barrier for holes is 1.13 eV above one group's measured value. This design may miss by another amount.", "this_stack": {"electron_barrier_ev": 0.384, "hole_barrier_ev": 4.617, "r2scan_gap_at_one_k_point_ev": 0.095}, "mean_of_all_stacks": {"electron_barrier_ev": 0.97, "hole_barrier_ev": 4.032, "percent_with_a_gap": 70.0}, "partly_crystallised": false, "strongest_bragg_peak_of_the_cations": 0.189, "mean_atom_of_the_channel_faces": {"bonds_to_insulator_anions": 2.0, "bonds_to_insulator_cations": 0.0, "bonds_along_the_face": 0.0, "share_with_under_four_bonds": 0.0}, "largest_force_left_ev_angstrom": 0.101, "quench_ps": 13.8, "structure_from_learned_potential": {"lattice_angstrom": [[10.88, 0.0, 0.0], [0.0, 10.88, 0.0], [0.0, 0.0, 31.082]], "sites_fractional": [["Si", 0.03, 0.0254, 0.433], ["Si", 0.231, 0.2334, 0.4333], ["Si", 0.0289, 0.5122, 0.4365], ["Si", 0.2187, 0.7392, 0.4444], ["Si", 0.5222, 0.0111, 0.4299], ["Si", 0.7242, 0.2261, 0.4342], ["Si", 0.5334, 0.5194, 0.4386], ["Si", 0.7296, 0.7343, 0.4363], ["Si", 0.1285, 0.3758, 0.3904], ["Si", 0.3758, 0.1249, 0.3919], ["Si", 0.1298, 0.8748, 0.3929], ["Si", 0.3756, 0.6303, 0.4011], ["Si", 0.6279, 0.3776, 0.3921], ["Si", 0.8775, 0.1271, 0.3933], ["Si", 0.6284, 0.869, 0.3892], ["Si", 0.8776, 0.6224, 0.3964], ["Si", 0.999, 0.2522, 0.3491], ["Si", 0.2523, 0.9991, 0.349], ["Si", 0.9988, 0.7501, 0.351], ["Si", 0.2575, 0.5058, 0.3514], ["Si", 0.4998, 0.2529, 0.3494], ["Si", 0.7542, 0.0003, 0.3492], ["Si", 0.4943, 0.7462, 0.3505], ["Si", 0.755, 0.5015, 0.35], ["Si", 0.125, 0.125, 0.3063], ["Si", 0.375, 0.375, 0.3063], ["Si", 0.125, 0.625, 0.3063], ["Si", 0.375, 0.875, 0.3063], ["Si", 0.625, 0.125, 0.3063], ["Si", 0.875, 0.375, 0.3063], ["Si", 0.625, 0.625, 0.3063], ["Si", 0.875, 0.875, 0.3063], ["Si", 0.0, 0.0, 0.2625], ["Si", 0.25, 0.25, 0.2625], ["Si", 0.0, 0.5, 0.2625], ["Si", 0.25, 0.75, 0.2625], ["Si", 0.5, 0.0, 0.2625], ["Si", 0.75, 0.25, 0.2625], ["Si", 0.5, 0.5, 0.2625], ["Si", 0.75, 0.75, 0.2625], ["Si", 0.125, 0.375, 0.2188], ["Si", 0.375, 0.125, 0.2188], ["Si", 0.125, 0.875, 0.2188], ["Si", 0.375, 0.625, 0.2188], ["Si", 0.625, 0.375, 0.2188], ["Si", 0.875, 0.125, 0.2188], ["Si", 0.625, 0.875, 0.2188], ["Si", 0.875, 0.625, 0.2188], ["Si", 0.0, 0.25, 0.175], ["Si", 0.25, 0.0, 0.175], ["Si", 0.0, 0.75, 0.175], ["Si", 0.25, 0.5, 0.175], ["Si", 0.5, 0.25, 0.175], ["Si", 0.75, 0.0, 0.175], ["Si", 0.5, 0.75, 0.175], ["Si", 0.75, 0.5, 0.175], ["Si", 0.125, 0.125, 0.1313], ["Si", 0.375, 0.375, 0.1313], ["Si", 0.125, 0.625, 0.1313], ["Si", 0.375, 0.875, 0.1313], ["Si", 0.625, 0.125, 0.1313], ["Si", 0.875, 0.375, 0.1313], ["Si", 0.625, 0.625, 0.1313], ["Si", 0.875, 0.875, 0.1313], ["Si", 0.9984, 0.9945, 0.0861], ["Si", 0.259, 0.2387, 0.0884], ["Si", 0.9954, 0.5023, 0.0883], ["Si", 0.2509, 0.7527, 0.0877], ["Si", 0.5072, 0.9992, 0.0814], ["Si", 0.7428, 0.2524, 0.0859], ["Si", 0.5007, 0.5003, 0.0891], ["Si", 0.7598, 0.7474, 0.0831], ["Si", 0.1327, 0.3766, 0.053], ["Si", 0.3697, 0.1182, 0.0355], ["Si", 0.1194, 0.8589, 0.041], ["Si", 0.3868, 0.6345, 0.0465], ["Si", 0.6084, 0.3733, 0.0418], ["Si", 0.8732, 0.1274, 0.0444], ["Si", 0.6516, 0.882, 0.036], ["Si", 0.8806, 0.6115, 0.0359], ["Si", 0.0231, 0.2428, 0.0104], ["Si", 0.2038, 0.011, 0.9961], ["Si", 0.0488, 0.6937, 0.9928], ["Si", 0.2572, 0.4991, 0.0109], ["Si", 0.4486, 0.2899, 0.9945], ["Si", 0.7943, 0.0117, 0.9851], ["Si", 0.5324, 0.734, 0.0004], ["Si", 0.7161, 0.5082, 0.996], ["O", 0.9729, 0.8659, 0.7976], ["O", 0.828, 0.4598, 0.8223], ["O", 0.5755, 0.8014, 0.7132], ["O", 0.2677, 0.3546, 0.6389], ["Ti", 0.2666, 0.1671, 0.7948], ["O", 0.2261, 0.7978, 0.4922], ["Ti", 0.4154, 0.3233, 0.5116], ["O", 0.897, 0.3002, 0.8852], ["O", 0.949, 0.6846, 0.617], ["O", 0.1573, 0.5872, 0.9854], ["Si", 0.4769, 0.517, 0.8427], ["O", 0.0597, 0.3466, 0.6941], ["O", 0.0676, 0.4946, 0.8408], ["O", 0.2865, 0.2995, 0.4759], ["Ti", 0.9197, 0.7475, 0.7459], ["Ti", 0.5873, 0.1388, 0.9143], ["Ti", 0.0448, 0.2271, 0.7462], ["O", 0.3694, 0.9655, 0.7055], ["Ti", 0.987, 0.4386, 0.5396], ["O", 0.6379, 0.7022, 0.629], ["O", 0.0207, 0.7311, 0.9434], ["O", 0.708, 0.0803, 0.9503], ["Si", 0.2414, 0.355, 0.5871], ["O", 0.369, 0.6496, 0.6435], ["O", 0.2657, 0.0269, 0.8261], ["Si", 0.1431, 0.1057, 0.5983], ["O", 0.2013, 0.7435, 0.5909], ["Si", 0.2868, 0.7139, 0.861], ["O", 0.9155, 0.963, 0.9572], ["O", 0.0005, 0.4404, 0.4813], ["O", 0.7081, 0.4643, 0.7388], ["O", 0.6822, 0.0156, 0.7332], ["Si", 0.9669, 0.4834, 0.803], ["O", 0.7889, 0.7992, 0.5659], ["O", 0.3508, 0.7349, 0.7374], ["O", 0.7632, 0.7756, 0.7604], ["O", 0.5013, 0.4391, 0.4813], ["O", 0.1736, 0.8989, 0.7496], ["O", 0.2463, 0.0561, 0.632], ["O", 0.2099, 0.8077, 0.673], ["O", 0.9804, 0.9621, 0.4765], ["Ti", 0.2216, 0.3675, 0.6953], ["Ti", 0.6803, 0.4303, 0.7968], ["O", 0.5591, 0.2883, 0.7142], ["O", 0.9137, 0.7095, 0.8593], ["Ti", 0.1439, 0.9258, 0.8061], ["O", 0.5095, 0.5486, 0.7054], ["O", 0.4731, 0.1698, 0.5202], ["O", 0.967, 0.611, 0.7763], ["O", 0.5842, 0.8966, 0.7967], ["Si", 0.6487, 0.8688, 0.751], ["O", 0.9126, 0.2969, 0.5542], ["Si", 0.6063, 0.4297, 0.7026], ["O", 0.4955, 0.2445, 0.9487], ["O", 0.6002, 0.068, 0.8576], ["O", 0.9089, 0.9041, 0.7089], ["O", 0.3371, 0.8206, 0.8913], ["Ti", 0.5144, 0.7193, 0.6645], ["Ti", 0.2142, 0.4239, 0.8662], ["O", 0.1653, 0.9565, 0.9477], ["O", 0.3867, 0.435, 0.8708], ["O", 0.9984, 0.7888, 0.5384], ["O", 0.4332, 0.1544, 0.7761], ["O", 0.5908, 0.9468, 0.561], ["Ti", 0.0156, 0.6244, 0.8954], ["Si", 0.2279, 0.6932, 0.6394], ["Si", 0.4615, 0.8697, 0.9143], ["Si", 0.6333, 0.9292, 0.8462], ["O", 0.7598, 0.2725, 0.4823], ["O", 0.4662, 0.0123, 0.9256], ["O", 0.7794, 0.8142, 0.4768], ["Si", 0.2765, 0.8521, 0.7171], ["O", 0.2763, 0.4889, 0.7324], ["O", 0.1333, 0.5818, 0.654], ["O", 0.4707, 0.946, 0.4733], ["O", 0.9144, 0.5184, 0.9115], ["O", 0.346, 0.4004, 0.9849], ["Si", 0.9063, 0.7051, 0.5687], ["O", 0.366, 0.3921, 0.5618], ["O", 0.6261, 0.6251, 0.9854], ["O", 0.495, 0.4806, 0.7901], ["O", 0.9258, 0.4476, 0.6411], ["O", 0.6321, 0.6277, 0.4517], ["O", 0.7815, 0.9132, 0.8468], ["Si", 0.9801, 0.5848, 0.6542], ["Ti", 0.6291, 0.253, 0.6314], ["Ti", 0.3986, 0.5798, 0.7503], ["O", 0.1307, 0.4439, 0.5701], ["O", 0.9294, 0.6511, 0.6969], ["O", 0.8095, 0.0495, 0.5323], ["Ti", 0.1835, 0.8549, 0.548], ["O", 0.6248, 0.1157, 0.4421], ["Ti", 0.3987, 0.0139, 0.6503], ["O", 0.1298, 0.1299, 0.4475], ["O", 0.0405, 0.1288, 0.9102], ["O", 0.469, 0.786, 0.9573], ["O", 0.1209, 0.1358, 0.9971], ["Ti", 0.8719, 0.9013, 0.5147], ["O", 0.4887, 0.8747, 0.6346], ["O", 0.2073, 0.2163, 0.571], ["O", 0.8885, 0.5715, 0.5469], ["O", 0.2362, 0.3037, 0.824], ["O", 0.6681, 0.2662, 0.7922], ["O", 0.0175, 0.9213, 0.8765], ["O", 0.0917, 0.1115, 0.7841], ["O", 0.0297, 0.1756, 0.6242], ["O", 0.4012, 0.6468, 0.8334], ["Ti", 0.8202, 0.0222, 0.691], ["O", 0.503, 0.1401, 0.6412], ["Ti", 0.7644, 0.4044, 0.8946], ["O", 0.9705, 0.3014, 0.9661], ["Si", 0.914, 0.851, 0.8462], ["O", 0.658, 0.2557, 0.5748], ["O", 0.5724, 0.8347, 0.8804], ["O", 0.1386, 0.3455, 0.9082], ["Ti", 0.937, 0.2785, 0.6557], ["O", 0.2101, 0.6068, 0.8863], ["O", 0.6601, 0.2818, 0.889], ["O", 0.7293, 0.4358, 0.9511], ["O", 0.7498, 0.9576, 0.6414], ["O", 0.9933, 0.3602, 0.7748], ["Si", 0.033, 0.9875, 0.9245], ["Ti", 0.7795, 0.2116, 0.5365], ["O", 0.0958, 0.9952, 0.568], ["Ti", 0.6632, 0.8624, 0.6051], ["O", 0.124, 0.6232, 0.4476], ["Si", 0.0088, 0.2716, 0.9167], ["O", 0.2249, 0.2359, 0.7332], ["O", 0.3281, 0.9436, 0.5527], ["O", 0.779, 0.2042, 0.6518], ["O", 0.1989, 0.7778, 0.8256], ["Ti", 0.5804, 0.1696, 0.7566], ["O", 0.929, 0.1613, 0.7077], ["Ti", 0.4654, 0.0027, 0.5286], ["O", 0.6325, 0.4134, 0.6518], ["O", 0.6224, 0.5061, 0.8535]]}, "structure_after_r2scan": {"lattice_angstrom": [[10.88, 0.0, 0.0], [0.0, 10.88, 0.0], [0.0, 0.0, 31.082]], "sites_fractional": [["Si", 0.0262, 0.0283, 0.434], ["Si", 0.2271, 0.2339, 0.4339], ["Si", 0.0246, 0.5138, 0.4377], ["Si", 0.213, 0.7386, 0.4448], ["Si", 0.5209, 0.0133, 0.4314], ["Si", 0.7208, 0.2274, 0.4359], ["Si", 0.5307, 0.5221, 0.4394], ["Si", 0.7259, 0.7357, 0.4375], ["Si", 0.1252, 0.3774, 0.3915], ["Si", 0.3741, 0.1259, 0.3931], ["Si", 0.1249, 0.8753, 0.3941], ["Si", 0.3724, 0.6316, 0.4023], ["Si", 0.6253, 0.3788, 0.3934], ["Si", 0.8744, 0.1299, 0.3944], ["Si", 0.6261, 0.8708, 0.3903], ["Si", 0.8747, 0.6243, 0.3976], ["Si", 0.9983, 0.252, 0.3494], ["Si", 0.251, 0.9983, 0.3498], ["Si", 0.9975, 0.7494, 0.3512], ["Si", 0.2561, 0.5056, 0.3518], ["Si", 0.4992, 0.2524, 0.3499], ["Si", 0.7534, 0.0005, 0.3497], ["Si", 0.4936, 0.7462, 0.3509], ["Si", 0.7539, 0.501, 0.3505], ["Si", 0.125, 0.125, 0.3063], ["Si", 0.375, 0.375, 0.3063], ["Si", 0.125, 0.625, 0.3063], ["Si", 0.375, 0.875, 0.3063], ["Si", 0.625, 0.125, 0.3063], ["Si", 0.875, 0.375, 0.3063], ["Si", 0.625, 0.625, 0.3063], ["Si", 0.875, 0.875, 0.3063], ["Si", 0.0, 0.0, 0.2625], ["Si", 0.25, 0.25, 0.2625], ["Si", 0.0, 0.5, 0.2625], ["Si", 0.25, 0.75, 0.2625], ["Si", 0.5, 0.0, 0.2625], ["Si", 0.75, 0.25, 0.2625], ["Si", 0.5, 0.5, 0.2625], ["Si", 0.75, 0.75, 0.2625], ["Si", 0.125, 0.375, 0.2188], ["Si", 0.375, 0.125, 0.2188], ["Si", 0.125, 0.875, 0.2188], ["Si", 0.375, 0.625, 0.2188], ["Si", 0.625, 0.375, 0.2188], ["Si", 0.875, 0.125, 0.2188], ["Si", 0.625, 0.875, 0.2188], ["Si", 0.875, 0.625, 0.2188], ["Si", 0.0, 0.25, 0.175], ["Si", 0.25, 0.0, 0.175], ["Si", 0.0, 0.75, 0.175], ["Si", 0.25, 0.5, 0.175], ["Si", 0.5, 0.25, 0.175], ["Si", 0.75, 0.0, 0.175], ["Si", 0.5, 0.75, 0.175], ["Si", 0.75, 0.5, 0.175], ["Si", 0.125, 0.125, 0.1313], ["Si", 0.375, 0.375, 0.1313], ["Si", 0.125, 0.625, 0.1313], ["Si", 0.375, 0.875, 0.1313], ["Si", 0.625, 0.125, 0.1313], ["Si", 0.875, 0.375, 0.1313], ["Si", 0.625, 0.625, 0.1313], ["Si", 0.875, 0.875, 0.1313], ["Si", 0.9974, 0.9954, 0.0869], ["Si", 0.2578, 0.2394, 0.0891], ["Si", 0.9942, 0.5033, 0.0893], ["Si", 0.2507, 0.7532, 0.0886], ["Si", 0.507, 0.0006, 0.0818], ["Si", 0.741, 0.254, 0.0869], ["Si", 0.5001, 0.5012, 0.0895], ["Si", 0.758, 0.7489, 0.0835], ["Si", 0.1318, 0.3787, 0.0546], ["Si", 0.3693, 0.1198, 0.0366], ["Si", 0.1186, 0.8602, 0.0426], ["Si", 0.386, 0.6365, 0.0475], ["Si", 0.6081, 0.3738, 0.0424], ["Si", 0.8716, 0.1305, 0.046], ["Si", 0.6498, 0.8846, 0.036], ["Si", 0.8781, 0.6122, 0.0373], ["Si", 0.0214, 0.2461, 0.0128], ["Si", 0.2016, 0.0145, 0.9993], ["Si", 0.0462, 0.6957, 0.9964], ["Si", 0.2556, 0.5014, 0.013], ["Si", 0.4464, 0.2922, 0.9974], ["Si", 0.791, 0.016, 0.9882], ["Si", 0.5299, 0.7353, 0.0016], ["Si", 0.7148, 0.5112, 0.9983], ["O", 0.9636, 0.8757, 0.8018], ["O", 0.8217, 0.4688, 0.8267], ["O", 0.5655, 0.8115, 0.7176], ["O", 0.259, 0.3622, 0.6391], ["Ti", 0.261, 0.1727, 0.7939], ["O", 0.2188, 0.8028, 0.4926], ["Ti", 0.407, 0.3294, 0.5119], ["O", 0.8979, 0.3049, 0.8869], ["O", 0.9441, 0.6969, 0.6191], ["O", 0.1545, 0.5894, 0.9879], ["Si", 0.468, 0.5213, 0.8428], ["O", 0.0549, 0.358, 0.6962], ["O", 0.064, 0.4992, 0.8416], ["O", 0.2778, 0.3034, 0.4772], ["Ti", 0.9223, 0.7604, 0.748], ["Ti", 0.5833, 0.1435, 0.9175], ["Ti", 0.0392, 0.2393, 0.7468], ["O", 0.3462, 0.9779, 0.7106], ["Ti", 0.9756, 0.4438, 0.5405], ["O", 0.633, 0.7147, 0.6336], ["O", 0.0182, 0.7376, 0.9471], ["O", 0.7045, 0.0865, 0.9532], ["Si", 0.2323, 0.3621, 0.587], ["O", 0.3672, 0.6567, 0.6443], ["O", 0.2619, 0.0262, 0.8222], ["Si", 0.1384, 0.1122, 0.5998], ["O", 0.1996, 0.7452, 0.5891], ["Si", 0.2795, 0.7205, 0.861], ["O", 0.9129, 0.9684, 0.9603], ["O", 0.9898, 0.4416, 0.4826], ["O", 0.7016, 0.4761, 0.7424], ["O", 0.6785, 0.0257, 0.7356], ["Si", 0.9588, 0.4919, 0.8054], ["O", 0.7802, 0.8067, 0.5693], ["O", 0.3391, 0.7424, 0.7366], ["O", 0.7633, 0.7872, 0.7608], ["O", 0.4971, 0.4427, 0.4828], ["O", 0.1436, 0.8814, 0.7477], ["O", 0.2459, 0.0681, 0.6332], ["O", 0.2074, 0.8185, 0.6698], ["O", 0.9732, 0.9709, 0.4787], ["Ti", 0.217, 0.379, 0.6957], ["Ti", 0.6747, 0.4383, 0.7997], ["O", 0.55, 0.3025, 0.719], ["O", 0.9048, 0.716, 0.8631], ["Ti", 0.1341, 0.9305, 0.8044], ["O", 0.5014, 0.5591, 0.7092], ["O", 0.4653, 0.1752, 0.5222], ["O", 0.9567, 0.6209, 0.7795], ["O", 0.5848, 0.9038, 0.7996], ["Si", 0.6466, 0.879, 0.7533], ["O", 0.8991, 0.3055, 0.5591], ["Si", 0.5987, 0.4418, 0.7062], ["O", 0.4934, 0.2494, 0.9507], ["O", 0.5928, 0.0751, 0.8602], ["O", 0.9032, 0.9197, 0.7111], ["O", 0.336, 0.8249, 0.8908], ["Ti", 0.507, 0.7305, 0.668], ["Ti", 0.2067, 0.4279, 0.8671], ["O", 0.1641, 0.9607, 0.9506], ["O", 0.3787, 0.4415, 0.8718], ["O", 0.9887, 0.797, 0.5402], ["O", 0.431, 0.1629, 0.7788], ["O", 0.5779, 0.9552, 0.565], ["Ti", 0.0135, 0.6351, 0.899], ["Si", 0.2269, 0.7004, 0.6378], ["Si", 0.4585, 0.8714, 0.9162], ["Si", 0.6299, 0.9372, 0.8492], ["O", 0.7555, 0.2761, 0.4845], ["O", 0.4648, 0.0133, 0.929], ["O", 0.7727, 0.8165, 0.4791], ["Si", 0.2593, 0.8567, 0.7167], ["O", 0.2674, 0.4973, 0.7355], ["O", 0.1321, 0.591, 0.6544], ["O", 0.4693, 0.9475, 0.4752], ["O", 0.9218, 0.5218, 0.9152], ["O", 0.3437, 0.4017, 0.9871], ["Si", 0.8983, 0.7132, 0.5707], ["O", 0.3566, 0.4, 0.5621], ["O", 0.6242, 0.627, 0.9866], ["O", 0.4872, 0.4815, 0.791], ["O", 0.921, 0.4609, 0.6442], ["O", 0.6289, 0.6297, 0.4542], ["O", 0.778, 0.9244, 0.8519], ["Si", 0.9794, 0.5969, 0.6556], ["Ti", 0.6228, 0.2634, 0.6339], ["Ti", 0.3879, 0.5901, 0.7537], ["O", 0.1188, 0.4495, 0.5716], ["O", 0.9367, 0.6642, 0.6994], ["O", 0.8011, 0.0563, 0.5365], ["Ti", 0.1757, 0.8608, 0.5473], ["O", 0.6234, 0.116, 0.4462], ["Ti", 0.3922, 0.0253, 0.6557], ["O", 0.128, 0.13, 0.4499], ["O", 0.0395, 0.1328, 0.9129], ["O", 0.4631, 0.7836, 0.9581], ["O", 0.1185, 0.1391, 0.9992], ["Ti", 0.8639, 0.909, 0.5156], ["O", 0.4802, 0.8867, 0.6401], ["O", 0.1982, 0.2227, 0.5715], ["O", 0.8803, 0.5785, 0.55], ["O", 0.2283, 0.3032, 0.8256], ["O", 0.6651, 0.2733, 0.7952], ["O", 0.0138, 0.9243, 0.8807], ["O", 0.0876, 0.1148, 0.782], ["O", 0.0277, 0.1815, 0.6278], ["O", 0.3888, 0.6494, 0.831], ["Ti", 0.8143, 0.0357, 0.6924], ["O", 0.5012, 0.1501, 0.6491], ["Ti", 0.7651, 0.4077, 0.8966], ["O", 0.9688, 0.3051, 0.9684], ["Si", 0.9082, 0.8579, 0.8507], ["O", 0.6457, 0.2632, 0.5774], ["O", 0.5706, 0.839, 0.8825], ["O", 0.1379, 0.3496, 0.9103], ["Ti", 0.9324, 0.2903, 0.6563], ["O", 0.2051, 0.6143, 0.8871], ["O", 0.6594, 0.2884, 0.8908], ["O", 0.7317, 0.4411, 0.9528], ["O", 0.7399, 0.9684, 0.6441], ["O", 0.9824, 0.3679, 0.7769], ["Si", 0.0313, 0.9921, 0.9281], ["Ti", 0.7694, 0.2178, 0.5387], ["O", 0.089, 0.999, 0.5715], ["Ti", 0.656, 0.8719, 0.6074], ["O", 0.1206, 0.6215, 0.4522], ["Si", 0.0077, 0.2754, 0.9192], ["O", 0.2198, 0.2472, 0.7343], ["O", 0.3177, 0.9524, 0.5526], ["O", 0.7741, 0.2157, 0.6531], ["O", 0.1893, 0.7849, 0.8264], ["Ti", 0.5774, 0.18, 0.759], ["O", 0.9198, 0.1768, 0.7097], ["Ti", 0.4569, 0.0089, 0.5293], ["O", 0.627, 0.423, 0.6556], ["O", 0.6128, 0.5155, 0.8545]]}, "definitions": "The barrier for holes is the channel's valence edge less the insulator's, and that for electrons is the insulator's conduction edge less the channel's. By our own rule, the glass's valence edge passes over one filled level for every 20 anions, which in oxides usually puts it 0.2 to 0.7 eV under the highest, and with nitrogen can put it further. Its conduction edge passes over up to as many empty levels that are spread over fewer than ten atoms.", "run_times": ["r²SCAN and HSE06 on the channel's crystal in our DFT code (8 atoms): 26 s on 16 vCPUs (Intel Xeon).", "melt, quench and vibrations of the glass with PET-MAD, 6 runs (105 atoms): 3,016 to 3,149 s each on 4 vCPUs (AMD EPYC).", "r²SCAN relaxation of the glass in our DFT code, 6 runs (105 atoms): 225 to 812 s each on 16 vCPUs (AMD EPYC, Intel Xeon).", "levels of the glass in our DFT code, once with HSE06 and twice with dielectric-dependent PBE0, 6 runs (105 atoms): 251 to 456 s each on 16 vCPUs (AMD EPYC, Intel Xeon).", "melt and quench of the insulator on the channel with PET-MAD, 10 runs (224 atoms): 830 to 1,392 s each on 16 vCPUs (AMD EPYC, Intel Xeon).", "r²SCAN relaxation of the stack in our DFT code, 10 runs (224 atoms): 126 to 405 s each on 16 vCPUs (Intel Xeon)."]}